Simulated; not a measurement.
{"film": "amorphous In–Ga–Zn oxide (In:Ga:Zn = 5:1:6)", "defect": "one added H", "method": "Plane-wave PAW DFT in VASP 6.6.1, with the potentials In_d, Ga_d_GW, Zn, O and H, at 450 eV, in a periodic amorphous cell of about 72 metal atoms, made self-consistent at the one k-point (¼, ¼, ¼). Each run begins with a rough one in PBEsol, which in a charged cell gives a BRMIX warning, as it starts from neutral atoms. Every run is a single point at a structure that r²SCAN relaxed in our DFT code, in a cell that a learned potential had quenched. A defect's structure is a minimum from a search about one site. It needn't be the lowest there, nor its charge the stable one. The cell has one defect for about 100 O, and a uniform background cancels any charge. Its O are matched to the perfect film's by the least movement, which also names any vacant site, and a distance from the defect is from the nearest of that site and its H. r²SCAN and LAK are meta-GGAs, and HSE06 is a screened hybrid. A quadrupole coupling, as NMR sees it, is C_Q = eQV_zz/h, where V_zz is the largest principal value in size of the electric field gradient at the nucleus, with the atoms at rest and no spin. η is that tensor's asymmetry, from 0 to 1, and near 1 the sign of C_Q means little. Q is 2.85783 for ²H, −25.58 for ¹⁷O, 772 for ¹¹⁵In, 107 for ⁷¹Ga and 122 for ⁶⁷Zn, in mb (Pyykkö, Mol. Phys. 116, 1328, 2018), the last good to 8%. The cores are frozen, so their polarisation is left out. The atoms described are any H, any hydroxyl's O, the nearest metal to any H on metal and, where electrons are trapped, the nearby metal or pair of metals whose spheres gain most s electrons in r²SCAN. Beside an H, those must also match the metals that hold the electrons in our DFT code. If that leaves no O or no metal, the most changed one is added, which is that within 4 Å whose 1s level the defect moves most, up or down. In, Ga and Zn count as bonded to O within 2.65, 2.35 and 2.5 Å, and to H within 2.45, 2.2 and 2.25, and H to O within 1.3.", "film's_making": "The film is modelled by 7 cubic, periodic and stoichiometric cells of 162 atoms, with no surface and no hydrogen of their own. A learned potential cooled each from a melt, at 10 K/ps from 1,900 to 700 K, at no pressure. 1 more of this film's cells was dropped for beginning to crystallise. r²SCAN relaxed the cells to zero pressure, though a cube keeps a shear stress of about 1 GPa, and aged them: it put a vacancy (neutral, and +2) or a proton at each O, or a hydride beside each metal atom, relaxed, undid that and relaxed again, and kept any form that was over 0.04 eV lower with no O–O or metal–metal bond. A wider search can still find lower ones. A sputtered or ALD film isn't made so, and its structure may differ.", "known_errors": "Against PySCF's r²SCAN with all electrons in 11 small molecules, the gradients at In, Ga and Zn were on average 10 to 12% too small with the usual potentials, and 2 to 4% with semicore ones, which free the next s and p shells. With either they were about 4% too small at O, and 3% too large at H. In four cells of amorphous InGaZnO₄, semicore potentials raised In's by 10%, Ga's by 9% and Zn's by 4%. No value here is corrected for that. In five defects' cells with the usual potentials, a cutoff of 600 eV or four k-points moved an element's in r²SCAN by under 1% on average. No larger cell was tried, and no second code has repeated a film.", "lab_check": "Against seven measured couplings of Zn, Ga and O in crystalline oxides and hydroxides, r²SCAN's median miss was 20%, which misses our bar of 15%, LAK's 20% and HSE06's 18%. r²SCAN's were 20 to 26% too small at three Ga, 43% at the one Zn, and up to 17% too large at three O. With semicore potentials, which we tried afterwards, its median miss was 18%. We found none at In or H, or in a film.", "series": "Quadrupole couplings: added H atoms in amorphous In–Ga–Zn oxide (In:Ga:Zn = 5:1:6)", "cell": {"name": "cell 2, site 109", "atoms_with_no_defect": "In30 Ga6 Zn36 O90", "side_Å": 12.76, "film's_density_g/cm³": 6.14}, "charge": "+1", "hydrogen_is": "a hydroxyl", "atoms_within_4_Å_of_the_defect_or_described_below,_by_their_numbers_in_this_cell,_xyz_in_Å": "H 162: 0.00 0.00 0.00; O 74: 0.88 -0.35 0.24; O 90: -1.92 -0.99 -1.01; Zn 46: 1.28 -1.47 -1.51; Zn 68: 2.08 1.37 0.86; In 17: 0.62 -1.54 2.10; O 102: -1.33 -2.15 1.41; O 109: 1.82 2.09 -1.00; In 20: -2.80 -0.62 0.89; O 89: 0.62 -0.45 -2.95; O 128: -0.22 0.05 3.10; Zn 42: 0.93 1.46 -2.80; In 23: -1.27 -2.98 -0.59; Zn 48: -1.35 -0.70 -2.93; O 86: -3.05 1.45 0.20; O 140: -0.28 3.46 0.33; O 139: 3.09 -1.75 -1.11; O 72: 2.65 -1.12 2.37; Zn 57: 0.53 1.84 3.21; Zn 49: -3.14 1.29 -1.77; O 103: 0.47 -3.36 -1.90; Ga 31: 0.75 3.66 -1.11; Zn 66: 3.64 -1.26 0.72; Zn 67: -2.20 3.31 0.01", "nuclei": [{"nucleus": "²H of atom 162", "is": "a hydroxyl's H", "neighbours_(and_how_many_O_each_metal_has)": "nearest O at 0.972 and 2.39 Å; its O has Zn at 2.12 Å (4 O), Zn at 2.18 Å (4 O), In at 2.22 Å (5 O)", "C_Q_MHz": {"r²SCAN": 0.286, "LAK": 0.286, "HSE06": 0.288}, "η": {"r²SCAN": 0.01, "LAK": 0.01, "HSE06": 0.01}}, {"nucleus": "¹⁷O of atom 74", "is": "a hydroxyl's O", "neighbours_(and_how_many_O_each_metal_has)": "Zn at 2.12 Å (4 O), Zn at 2.18 Å (4 O), In at 2.22 Å (5 O); H at 0.972 Å", "from_the_defect_Å": 0.97, "in_the_perfect_film": "Zn at 1.97 Å (4 O), Zn at 1.97 Å (4 O), In at 2.08 Å (5 O), Zn at 2.19 Å (5 O)", "moved_from_there_Å": 0.49, "in_the_perfect_film_in_r²SCAN": {"C_Q_MHz": 2.81, "η": 0.71}, "C_Q_MHz": {"r²SCAN": -5.94, "LAK": -6.24, "HSE06": -5.95}, "η": {"r²SCAN": 0.48, "LAK": 0.46, "HSE06": 0.46}}, {"nucleus": "⁶⁷Zn of atom 57", "is": "the most changed metal within 4 Å", "neighbours": "O at 1.94, 1.95, 1.97 and 2.00 Å; nearest metal Zn at 2.85 Å", "from_the_defect_Å": 3.74, "in_the_perfect_film": "O at 1.91, 1.99, 2.02 and 2.02 Å; nearest metal Zn at 2.84 Å", "moved_from_there_Å": 0.34, "in_the_perfect_film_in_r²SCAN": {"C_Q_MHz": 23.1, "η": 0.52}, "C_Q_MHz": {"r²SCAN": 16.7, "LAK": 17.0, "HSE06": 16.8}, "η": {"r²SCAN": 0.38, "LAK": 0.37, "HSE06": 0.39}}], "other_atoms_within_4_Å": {"columns": "the atom (and its neighbours), its distance from the defect in Å, C_Q in MHz in the perfect film in r²SCAN, the same here in r²SCAN, LAK and HSE06, and η here in r²SCAN", "rows": ["O 90 (In2Zn) 2.39 4.49 4.39 3.92 4.68 0.52", "Zn 46 (4 O) 2.47 -23.2 -30.4 -30.9 -31.6 0.33", "Zn 68 (4 O) 2.63 16.6 -19.7 -20.1 -20.7 0.80", "In 17 (5 O) 2.68 173 313 312 330 0.17", "O 102 (In4) 2.90 1.82 -2.39 -2.24 -2.53 0.72", "O 109 (InGaZn2) 2.95 -1.25 -1.33 -1.21 -1.44 0.58", "In 20 (5 O) 3.00 336 360 354 382 0.75", "O 89 (InZn3) 3.05 -1.39 1.21 1.18 -1.22 0.96", "O 128 (In2Zn, was In3Zn) 3.11 -2.42 4.46 4.07 4.75 0.18", "Zn 42 (4 O) 3.29 27.7 -26.4 -26.7 -27.6 0.91", "In 23 (5 O) 3.29 210 204 201 214 0.59", "Zn 48 (4 O) 3.31 -14.6 -20.6 -20.7 -21.4 0.53", "O 86 (InZn3) 3.38 1.84 2.88 2.55 3.07 0.74", "O 140 (InGaZn) 3.48 3.19 3.69 3.44 3.85 0.34", "O 139 (Zn4) 3.72 -1.72 -1.52 -1.48 1.53 0.97", "O 72 (In2Zn, was In2Zn2) 3.73 2.03 4.36 4.02 4.64 0.85", "Zn 49 (4 O) 3.83 -21.5 -23.7 -24.1 -24.7 0.23", "O 103 (In2GaZn) 3.89 2.86 -2.95 -2.85 -3.03 0.91", "Ga 31 (4 O) 3.90 19.1 18.5 18.7 19.4 0.92", "Zn 66 (4 O, was 5 O) 3.91 17.1 23.0 23.5 23.3 0.88", "Zn 67 (4 O) 3.98 18.1 -18.4 -18.7 -19.0 0.84"]}, "run_times": ["r²SCAN ground state, with core levels and field gradients, in VASP, 2 runs (162 to 163 atoms): 525 to 599 s each on 16 vCPUs (AMD EPYC, Intel Xeon).", "LAK ground state, with core levels and field gradients, in VASP (163 atoms): 670 s on 16 vCPUs (Intel Xeon).", "HSE06 ground state, with core levels and field gradients, in VASP (163 atoms): 2,413 s on 16 vCPUs (AMD EPYC)."]}